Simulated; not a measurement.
{"formula": "C7H7NO4Se", "space_group": "P2_12_12_1", "property": "Bader charges", "method": {"name": "r²SCAN+rVV10, with Bader's analysis of the density", "program": "our DFT code", "known_error": "In our tests on over 100 crystals, our DFT code's and VASP's mean charges of an element differed by 0.01 e in the median, and by about 0.3 e at most, in perchlorates, where our DFT code's match a calculation with all the electrons."}, "notes": ["Sites are numbered by element in the order of the structure's list, and are given only where an element's atoms differ by 0.05 e or more.", "A Bader charge is not an oxidation state: in a salt it's usually smaller, and in an alloy it also counts how the atoms share the space.", "Our own script averages the atoms' charges, and gives any maximum of the density on a bond between two like atoms of a non-metal or metalloid to those atoms.", "The remaining notes are on the crystal's structure and ground state.", "In a crystal of molecules, the gap in r²SCAN+rVV10 was typically 35 to 45% narrower than by G₀W₀ in our tests."], "values": {"mean_charges_e": {"C": 0.26, "H": 0.37, "O": -1.18, "N": -1.33, "Se": 1.67}, "charges_of_unlike_sites_e": {"C1": 0.62, "C2": -0.27, "C3": -0.01, "C4": -0.01, "C5": 1.49, "C6": -0.01, "C7": -0.02, "H1": 0.5, "H2": 0.64, "H3": 0.5, "H4": 0.09, "H5": 0.11, "H6": 0.64, "H7": 0.11, "O1": -1.21, "O2": -1.13, "O3": -1.26, "O4": -1.13}, "mean_basin_volumes_Å3": {"C": 9.4, "H": 3.7, "O": 17.3, "N": 16.0, "Se": 18.1}}, "structure": {"cell": {"a": 4.841, "b": 9.572, "c": 17.025}, "sites": [["C", "4a", 0.0564, 0.1527, 0.3541], ["C", "4a", 0.0858, 0.4296, 0.4004], ["C", "4a", 0.1107, 0.891, 0.1541], ["C", "4a", 0.1285, 0.752, 0.1786], ["C", "4a", 0.1709, 0.2947, 0.7382], ["C", "4a", 0.2533, 0.1945, 0.4096], ["C", "4a", 0.2295, 0.6671, 0.932], ["H", "4a", 0.0131, 0.0998, 0.7635], ["H", "4a", 0.1006, 0.5125, 0.2067], ["H", "4a", 0.1258, 0.7414, 0.6848], ["H", "4a", 0.0748, 0.6346, 0.9742], ["H", "4a", 0.1081, 0.8841, 0.9331], ["H", "4a", 0.2077, 0.6762, 0.5541], ["H", "4a", 0.2513, 0.9698, 0.1767], ["O", "4a", 0.0527, 0.0187, 0.3329], ["O", "4a", 0.1212, 0.5924, 0.5283], ["O", "4a", 0.161, 0.4223, 0.7571], ["O", "4a", 0.1937, 0.1802, 0.0953], ["N", "4a", 0.005, 0.2039, 0.7733], ["Se", "4a", 0.1251, 0.6241, 0.4257]], "relaxed_in": "r²SCAN+rVV10", "starting_structure": "a measured one from the Crystallography Open Database"}, "ground_state": {"method": "r²SCAN+rVV10", "program": "our DFT code", "energy_above_hull_meV_per_atom": 258, "magnetic_order": "none"}, "run_times": {"this_property": ["Our DFT code, r²SCAN+rVV10 single point with Bader charges (80 atoms, 60 k-points): 69 s on 16 vCPUs (Intel Xeon)."]}}